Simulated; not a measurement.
{"formula": "HfGeMoO6", "space_group": "P4_2nm", "property": "magnetic ordering temperature, exchange couplings and magnons", "method": {"name": "r²SCAN+U (U = 2.7 eV on Mo) fit to collinear orders' energies, with a classical Monte Carlo", "program": "The DFT code and UppASD 6.0.2", "known_error": "On oxides and fluorides with a U it was mostly too low, and came within a quarter of the measured ordering temperature for 7 of 9 in our first test but only 1 of 11 in a second, where it gave 0.1 to 2 times the measured one, and it was far too high for a ferromagnetic iodide."}, "notes": ["The couplings are from the energies of collinear orders, with the relaxed crystal held. 14 runs were made, in cells of up to 36 atoms. The k-meshes have 24 to 75 points.", "The magnons are from linear spin-wave theory without anisotropy.", "The Curie–Weiss temperature is much rougher than an ordering temperature, and can have the wrong sign where couplings compete.", "A coupling's neighbours are the number of such pairs that an atom of its first site has, on average.", "With the same couplings, quantum spins S would have mean-field and Curie–Weiss temperatures (S + 1)/S times as large as these classical ones.", "With a U the couplings and magnons may still be too strong. Classical spins order too low, which can hide that in the temperature.", "The values leave out spin–orbit coupling.", "The remaining notes are on the crystal's structure and ground state.", "The gap in r²SCAN+U may be too narrow, but a U on Mo or W can also open a gap in a crystal that is really a metal.", "r²SCAN+U can choose the wrong magnetic order, or give one to a crystal that really has none."], "structure": {"cell": {"a": 4.65, "c": 9.259}, "sites": [["Hf", "2a", 0, 0, 0], ["Ge", "2a", 0, 0, 0.3376], ["Mo", "2a", 0, 0, 0.6715], ["O", "4c", 0.1868, 0.1868, 0.4942], ["O", "4c", 0.1936, 0.1936, 0.1813], ["O", "4c", 0.2117, 0.2117, 0.8365]], "relaxed_in": "r²SCAN+U (U = 2.7 eV on Mo)", "starting_structure": "a calculated one from the Alexandria database"}, "values": {"neel_temperature_K": 31, "mean_field_temperature_K": 43, "curie_weiss_temperature_K": -48, "model_keeps_the_order": true, "magnon_bandwidth_meV": 12, "fastest_magnon_speed_km_per_s": 5.0, "mean_spins_with_what_they_induce_μB": {"Mo": 2.0}, "chief_couplings": [{"pair": "Mo–Mo", "distance_Å": 4.65, "neighbours": 4, "spins": "opposed", "J_meV": -2.14}, {"pair": "Mo–Mo", "distance_Å": 5.68, "neighbours": 4, "spins": "opposed", "J_meV": -0.73}, {"pair": "Mo–Mo", "distance_Å": 5.68, "neighbours": 4, "spins": "parallel", "J_meV": 0.05}, {"pair": "Mo–Mo", "distance_Å": 6.58, "neighbours": 2, "spins": "parallel", "J_meV": -0.42}, {"pair": "Mo–Mo", "distance_Å": 9.26, "neighbours": 2, "spins": "opposed", "J_meV": -0.1}]}, "ground_state": {"method": "r²SCAN+U", "program": "dft", "energy_above_hull_meV_per_atom": 80, "magnetic_order": "antiferromagnetic"}, "notes_on_the_results": {"notes": ["They are fitted to E = −Σ J e·e over pairs of unit vectors, so a positive J favours parallel spins. There are 5 couplings, out to 9.3 Å, which take in those of longer bonds. The fit has no separate term for 3 bonds within that reach, the shortest at 6.58 Å, so their couplings are either missing or taken in by others. The fit misses the energies by 0.01 meV per spin, where those energies span 12 meV per spin.", "All of one atom's couplings add up to: Mo +11.1 meV. In such a sum each counts as positive where it favours this order. In the model, parallel spins lie 12 meV per spin above this order, with the structure held.", "In the model this order is stable against every small turn, so no spiral, canting or other order lies lower."]}, "run_times": {"this_property": ["r²SCAN+U single point, 9 runs (spin-polarised): from 24 s (18 atoms, 75 k-points) to 69 s (36 atoms, 36 k-points) on 4 vCPUs (AMD EPYC), summing to 7.7 min.", "r²SCAN+U single point, 5 runs (36 atoms, spin-polarised): from 23 s (32 k-points) to 30 s (24 k-points) on 16 vCPUs (AMD EPYC), summing to 2.2 min.", "UppASD, classical Heisenberg Monte Carlo temperature scan with the model's ground state and spin waves (4 spins and 32 couplings per cell, supercells of some thousands of spins): 23 s on 16 vCPUs (AMD EPYC).", "Together these used 71 vCPU-minutes."]}}